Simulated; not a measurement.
{"formula": "NaBePO4", "space_group": "P2_1/c", "property": "cell", "units": {"volume": "Å³ per atom", "a": "Å", "b": "Å", "c": "Å", "β": "degrees"}, "notes": ["A calculated cell leaves out zero-point and thermal expansion, unless its method names them.", "The starting structure is a measured one from the Crystallography Open Database, with 84 atoms in the primitive cell.", "A method without structure_from relaxed the crystal itself. Its time sums all of its runs on this crystal, with any search of magnetic orders. A method with structure_from starts from that ground state, whose runs its time leaves out, and so does one with relaxed_again_from, which then relaxes the crystal by its own method. Runs on elements and free atoms, which many crystals share, are mostly left out too. Machines differ, so like runs' times can differ severalfold. K-points are counted before symmetry."], "calculated": {"the local density approximation": [{"method": "LDA", "program": "dft", "values": {"volume": 10.26, "a": 8.019, "b": 7.683, "c": 16.122, "β": 119.77}, "vCPU_hours": 0.41, "longest_run": "LDA single point with band energies (84 atoms, 12 k-points, bands at 26 k-points): 26 s on 16 vCPUs (AMD EPYC)"}], "GGAs": [{"method": "BLYP", "program": "dft", "values": {"volume": 11.37, "a": 8.295, "b": 7.961, "c": 16.66, "β": 119.75}, "vCPU_hours": 0.71, "longest_run": "BLYP single point with band energies (84 atoms, 12 k-points, bands at 43 k-points): 85 s on 16 vCPUs (Intel Xeon)"}, {"method": "PBE", "program": "dft", "values": {"volume": 11.14, "a": 8.237, "b": 7.909, "c": 16.549, "β": 119.76}, "vCPU_hours": 0.49, "longest_run": "PBE single point with band energies (84 atoms, 12 k-points, bands at 43 k-points): 41 s on 16 vCPUs (AMD EPYC)"}, {"method": "PBEsol", "program": "dft", "values": {"volume": 10.78, "a": 8.145, "b": 7.819, "c": 16.373, "β": 119.76}, "vCPU_hours": 0.53, "longest_run": "PBEsol single point with band energies (84 atoms, 12 k-points, bands at 43 k-points): 34 s on 16 vCPUs (AMD EPYC)"}, {"method": "revPBE", "program": "dft", "values": {"volume": 11.55, "a": 8.333, "b": 8.01, "c": 16.738, "β": 119.75}, "vCPU_hours": 0.7, "longest_run": "revPBE single point with band energies (84 atoms, 12 k-points, bands at 43 k-points): 86 s on 16 vCPUs (Intel Xeon)"}, {"method": "RPBE", "program": "dft", "values": {"volume": 11.62, "a": 8.352, "b": 8.028, "c": 16.773, "β": 119.75}, "vCPU_hours": 0.51, "longest_run": "RPBE single point with band energies (84 atoms, 12 k-points, bands at 43 k-points): 29 s on 16 vCPUs (AMD EPYC)"}], "GGAs with dispersion forces": [{"method": "PBE+D3", "program": "dft", "values": {"volume": 10.73, "a": 8.138, "b": 7.789, "c": 16.376, "β": 119.74}, "vCPU_hours": 0.6, "longest_run": "PBE+D3 single point (84 atoms, 12 k-points, spin-polarised): 40 s on 16 vCPUs (AMD EPYC)"}, {"method": "revPBE+D3", "program": "dft", "values": {"volume": 10.71, "a": 8.133, "b": 7.775, "c": 16.383, "β": 119.71}, "vCPU_hours": 0.47, "longest_run": "revPBE+D3 single point with band energies (84 atoms, 12 k-points, bands at 43 k-points): 34 s on 16 vCPUs (AMD EPYC)"}], "meta-GGAs": [{"method": "r²SCAN", "program": "dft", "values": {"volume": 10.66, "a": 8.118, "b": 7.787, "c": 16.316, "β": 119.78}, "vCPU_hours": 0.5, "longest_run": "r²SCAN single point with band energies (84 atoms, 12 k-points, bands at 43 k-points): 41 s on 16 vCPUs (AMD EPYC)"}, {"method": "r²SCAN+D3", "program": "dft", "values": {"volume": 10.47, "a": 8.074, "b": 7.733, "c": 16.235, "β": 119.78}, "vCPU_hours": 0.5, "longest_run": "r²SCAN+D3 single point with band energies (84 atoms, 12 k-points, bands at 26 k-points): 31 s on 16 vCPUs (AMD EPYC)"}, {"method": "r²SCAN+D4", "program": "dft", "values": {"volume": 10.53, "a": 8.088, "b": 7.749, "c": 16.262, "β": 119.77}, "vCPU_hours": 0.56, "longest_run": "r²SCAN+D4 relaxation (84 atoms, 12 k-points, 6 steps): 41 s on 16 vCPUs (Intel Xeon)"}, {"method": "r²SCAN+rVV10", "program": "dft", "values": {"volume": 10.51, "a": 8.082, "b": 7.742, "c": 16.251, "β": 119.78}, "vCPU_hours": 0.53, "longest_run": "r²SCAN+rVV10 relaxation (84 atoms, 12 k-points, 6 steps): 42 s on 16 vCPUs (Intel Xeon)"}], "hybrid functionals": [{"method": "B3LYP", "program": "dft", "values": {"volume": 10.98, "a": 8.2, "b": 7.868, "c": 16.47, "β": 119.77}, "vCPU_hours": 2.2, "longest_run": "r²SCAN single point with band energies (84 atoms, 12 k-points, bands at 43 k-points): 2.1 min on 16 vCPUs (Intel Xeon)"}, {"method": "HSE06", "program": "dft", "values": {"volume": 10.79, "a": 8.148, "b": 7.827, "c": 16.374, "β": 119.76}, "vCPU_hours": 1.3, "longest_run": "HSE06 relaxation (84 atoms, 4 k-points, 5 steps): 87 s on 16 vCPUs (AMD EPYC)"}, {"method": "HSE06+D3", "program": "dft", "values": {"volume": 10.37, "a": 8.047, "b": 7.701, "c": 16.19, "β": 119.76}, "vCPU_hours": 1.6, "longest_run": "HSE06+D3 relaxation (84 atoms, 4 k-points, 5 steps): 87 s on 16 vCPUs (AMD EPYC)"}, {"method": "HSEsol", "program": "dft", "values": {"volume": 10.53, "a": 8.082, "b": 7.761, "c": 16.247, "β": 119.76}, "vCPU_hours": 6.7, "longest_run": "HSEsol relaxation (84 atoms, 4 k-points, 6 steps): 15 min on 16 vCPUs (AMD EPYC)"}, {"method": "PBE0", "program": "dft", "values": {"volume": 10.78, "a": 8.146, "b": 7.825, "c": 16.37, "β": 119.77}, "vCPU_hours": 1.4, "longest_run": "PBE0 relaxation (84 atoms, 4 k-points, 5 steps): 90 s on 16 vCPUs (AMD EPYC)"}, {"method": "r²SCAN0", "program": "dft", "values": {"volume": 10.49, "a": 8.076, "b": 7.747, "c": 16.228, "β": 119.78}, "vCPU_hours": 1.3, "longest_run": "r²SCAN0 relaxation (84 atoms, 4 k-points, 5 steps): 76 s on 16 vCPUs (AMD EPYC)"}, {"method": "r²SCANh", "program": "dft", "values": {"volume": 10.59, "a": 8.1, "b": 7.771, "c": 16.28, "β": 119.78}, "vCPU_hours": 1.6, "longest_run": "r²SCANh relaxation (84 atoms, 4 k-points, 5 steps): 2.6 min on 16 vCPUs (AMD EPYC)"}]}}